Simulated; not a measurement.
{"material": "amorphous Ti₆₀Nb₂₆Hf₁₄ oxide", "nominal_atomic_percent": {"Hf": 4.47, "Nb": 8.31, "O": 68.05, "Ti": 19.17}, "how_its_cells_were_made": "The learned potential PET-MAD-S 1.6 cooled 6 melts of about 98 atoms (starting temperature 3200 to 4200 K) at 69 to 93 K/ps, with its pressure corrected to DFT's, to 45% of their starting temperature, and then to 300 K in a few ps. VASP, in r²SCAN+rVV10 without spin, then relaxed each glass's atoms and volume at 0 K. Springs kept the hot anions from pairing. So fast a quench leaves more disorder than a real glass has, and the composition may really crystallise or unmix.", "cell": "Number 2 of 6. One cell's values scatter about the glass's.", "atoms_in_the_cell": {"Hf": 4, "Nb": 8, "O": 66, "Ti": 19}, "structure": {"method": "A learned potential's quench, last relaxed in r²SCAN+rVV10 by our DFT code.", "cubic_cell_side_angstrom": 10.599, "positions_angstrom": {"Hf": [[9.18, 7.87, 0.14], [9.29, 9.76, 3.52], [7.29, 0.95, 1.53], [1.34, 8.0, 8.99]], "Nb": [[1.07, 10.06, 1.07], [4.04, 3.38, 9.46], [1.06, 4.99, 9.81], [10.17, 10.19, 7.33], [3.93, 3.39, 4.21], [6.03, 6.44, 10.23], [5.2, 6.24, 3.41], [3.18, 8.88, 6.16]], "O": [[4.98, 4.19, 2.79], [2.88, 10.32, 4.99], [0.5, 1.13, 7.68], [0.71, 10.07, 3.15], [2.33, 7.64, 4.98], [1.93, 9.99, 9.76], [8.34, 0.07, 7.62], [9.19, 3.0, 5.18], [5.92, 6.32, 8.41], [9.0, 7.74, 4.11], [3.38, 6.38, 2.75], [6.12, 1.01, 7.06], [3.4, 1.93, 3.14], [1.69, 8.13, 0.65], [10.46, 3.72, 0.24], [2.15, 3.79, 8.81], [4.4, 4.3, 7.63], [4.77, 4.7, 10.48], [5.25, 9.41, 5.39], [2.7, 10.58, 1.93], [10.03, 4.55, 8.61], [7.35, 3.21, 2.95], [4.57, 0.06, 10.58], [3.95, 7.18, 6.86], [3.2, 1.63, 8.22], [7.38, 0.33, 10.26], [0.16, 5.47, 4.92], [0.74, 6.72, 2.82], [5.25, 8.08, 3.03], [1.9, 5.08, 0.9], [9.9, 9.22, 1.4], [2.51, 6.41, 9.56], [7.37, 4.83, 10.44], [4.05, 9.53, 7.87], [5.5, 0.46, 2.61], [7.3, 7.79, 10.25], [5.63, 2.47, 8.88], [10.09, 8.96, 8.98], [1.52, 9.11, 7.21], [10.02, 4.11, 2.86], [5.73, 2.34, 1.02], [6.31, 5.91, 1.86], [8.36, 2.55, 8.63], [8.99, 6.47, 1.56], [4.25, 5.24, 4.97], [0.33, 1.07, 0.67], [7.53, 10.34, 4.67], [7.54, 8.39, 6.63], [9.03, 1.05, 2.6], [0.88, 3.75, 6.49], [8.81, 6.09, 6.76], [8.02, 5.37, 4.24], [4.51, 7.31, 0.31], [10.57, 6.67, 9.95], [0.98, 6.5, 7.57], [10.02, 9.97, 5.54], [8.33, 2.65, 0.76], [0.75, 2.13, 3.05], [1.32, 1.73, 5.27], [7.51, 9.56, 2.35], [3.59, 2.64, 5.98], [5.74, 2.66, 4.86], [6.66, 4.14, 6.47], [6.11, 6.69, 5.19], [3.21, 2.35, 0.26], [2.13, 4.19, 4.02]], "Ti": [[1.84, 6.14, 4.06], [9.61, 5.97, 3.13], [7.21, 1.21, 8.71], [4.12, 1.21, 1.34], [6.77, 9.98, 6.27], [1.85, 2.31, 6.99], [5.39, 2.81, 6.77], [10.09, 2.5, 1.74], [10.46, 5.35, 6.89], [1.96, 0.72, 3.75], [8.8, 3.78, 9.86], [6.03, 9.62, 3.53], [6.52, 3.94, 1.54], [5.09, 5.86, 6.75], [0.35, 3.37, 4.53], [2.83, 6.71, 0.86], [3.5, 0.06, 9.12], [7.56, 3.66, 4.79], [7.97, 7.01, 5.5]]}}, "density": {"method": "The volume that VASP's r²SCAN+rVV10 gave after the learned potential's quench.", "known_error": "It was 4% from the measured density (root mean square) in 45 oxide glasses and dense films.", "g_per_cm3": 4.77}, "thermal_conductivity": {"method": "Calculated by the harmonic theory of Allen and Feldman, in r²SCAN+rVV10 without spin, by our plane-wave PAW DFT code. That relaxed the cell's atoms again at its volume, to 0.003 eV/Å, and found its force constants by perturbation theory, at 500 eV and Γ. They were interpolated to 4×4×4 wavevectors, with the long-ranged forces of the Born charges. A mode's diffusivity sums its couplings to the others by the heat flux, and we gave that sum's delta function a Gaussian's standard deviation of 1.2 meV, which is four spacings of the lower half of the modes. The modes have Bose–Einstein statistics, and the structure is frozen at every temperature. Anharmonicity, the long free paths of sound waves, any electrons' heat and a film's interfaces are left out.", "known_error": "It usually reads low, and it failed its check on films. For about 55 bulk oxide glasses at room temperature, it gave a median 0.8 of the measured value, and 0.65 to 1.1 for eight in ten. About a quarter of those were measured as diffusivities, which we multiplied by our own heat capacities. For 19 oxide and nitride films the median was 0.8 too, but that range was 0.5 to 1.6, and it predicted the changes between one laboratory's films no better than assuming none. In–Zn and In–Ga–Zn oxides read 0.45 to 0.75, and no oxide of Hf or Zr could be checked. Other temperatures are nearly unchecked, and the cold values can be much lower still, as Si₃N₄'s was at 100 K.", "at_300_k_w_per_m_k": 0.952, "along_x_y_and_z_at_300_k_w_per_m_k": [0.969, 0.901, 0.986], "by_temperature_w_per_m_k": {"100 K": 0.435, "150 K": 0.629, "200 K": 0.772, "250 K": 0.876, "300 K": 0.952, "400 K": 1.05, "500 K": 1.1, "600 K": 1.14}}, "dielectric_response": {"method": "Perturbation theory in r²SCAN+rVV10 by our DFT code, on a shifted 2×2×2 mesh, with the ions' part from the harmonic modes at Γ. One soft mode can dominate that part in a cell.", "known_error": "These weren't themselves checked against measurements. In 356 oxide cells both constants were a median 2% above those of a method in VASP, whose static constant erred by about 25% against measured oxides. That one was 1.6 to 1.8 times too high for five of nine films with much La or Zr, and only 0.4 to 0.6 of the four highest measured constants, those of Nb₂O₅, SrTa₂O₆, LaLuO₃ and a bismuth borate.", "electronic_dielectric_constant": 5.13, "static_dielectric_constant": 26.5, "mean_born_charges_e": {"Hf": 5.38, "Nb": 6.56, "O": -2.61, "Ti": 5.17}}, "run_times": ["r²SCAN+rVV10 relaxation, perturbation theory with a field and Allen–Feldman sums in our DFT code (97 atoms): 543 s on 16 vCPUs (AMD EPYC)."]}